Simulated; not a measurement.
{"formula": "EuO", "space_group": "Fm-3m", "property": "the elastic constants, and the bulk, shear and Young's moduli", "method": {"name": "small strains, starting from the crystal as relaxed in vdW-DF2", "program": "VASP 6.6.1", "run_in": "vdW-DF2", "as_run": ["VASP strained the relaxed crystal, in vdW-DF2."], "in_general": "The cell is strained slightly along each independent direction, its atoms are relaxed, and the elastic constants are read from the stresses, in the ground state's own method and magnetic order. The moduli are Hill's means for a dense polycrystal at 0 K. They say how a perfect crystal gives at first, and nothing of when it yields or breaks. Our DFT code, VASP or ABINIT gives the forces and stresses, and our own scripts fit the constants to them. Outside our DFT code they also relax the atoms, and they correct VASP's stress for its cutoff.", "caveats": ["The ground state's runs didn't search the filling of the open d or f shell, so a state of lower energy, perhaps with a gap, may have been missed."]}, "notes": ["VASP strained the relaxed crystal, in vdW-DF2."], "values": {"bulk_modulus_in_GPa": 89, "shear_modulus_in_GPa": 57, "Young's_modulus_in_GPa": 141}, "structure": {"cell": {"a": 5.182}, "sites": [["Eu", "4a", 0, 0, 0], ["O", "4b", 0.5, 0.5, 0.5]], "relaxed_in": "vdW-DF2", "starting_structure": "a measured one from the Crystallography Open Database"}, "notes_on_the_results": {"notes": ["Elastic constants in GPa (atoms relaxed under strains of about 2%): C₁₁ = 176, C₁₂ = 45.6, C₄₄ = 51.7.", "A polycrystal, by Hill's mean: bulk modulus 89.2 GPa, shear modulus 56.8 GPa, Young's modulus 141 GPa, Poisson's ratio 0.24."]}, "run_times": {"this_calculation": ["The learned potential PET-OMat, finite-difference Hessian to precondition DFT's relaxation, 3 runs (2 atoms): 1 s each on 4 vCPUs (AMD EPYC), summing to 3 s.", "VASP, vdW-DF2 relaxation in a fixed cell for the elastic constants, 3 runs (2 atoms, 22×22×22 k-mesh, spin-polarised, 1 step): 85 s to 6.9 min each on 16 vCPUs, summing to 14 min.", "Together these used 3.8 vCPU-hours."]}}